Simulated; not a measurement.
{"formula": "NbW2", "space_group": "Fmmm", "property": "orbital make-up of the electronic states", "method": {"name": "r²SCAN, with Löwdin's projections of the states", "program": "our DFT code", "known_error": "In our tests on 61 crystals, our DFT code and VASP agreed within 0.05 eV on a centre and 1 point on a share nine times in ten, but another choice of orbitals often changes a share by 10 to 60% of itself, and typically moves a centre by 0.1 eV, or by 0.3 for an early metal's d and 0.7 for a metal's p."}, "notes": ["Our DFT code projects the states on free atoms' orbitals, made orthogonal by Löwdin's method, and our own script averages over energy, so counts and shares are approximate.", "A shell's centre is the mean energy of the middle 80% of its filled states, over all its element's atoms, and its marks are the means around their 10% and 90% points. Its count includes its share of the bonds, so a formally empty shell has one too.", "Energies are from the Fermi level, and states are counted down to −17 eV. A shell may have gaps between its marks, so its centre is a mean and needn't be a level. Weight in a distant band can pull a mark far out, and the centre too.", "Densities of states are of both spins, and are converged to about 5%, except beside narrow peaks and in dips. Those at the Fermi level are averaged over about 0.1 eV, so beside a steep edge they take in its tail.", "The rest of the states lies in shells that aren't named, such as most elements' outer s, or in no orbital, as between the atoms. Most metals' empty p shells aren't projected on, so their neighbours' counts and shares take in part of that weight.", "These states are calculated without spin–orbit coupling, which would split W 5d."], "caution": "The crystal's structure or ground state is in some doubt; see the notes after the results.", "values": {"filled_shells": {"Nb 4d": {"electrons_per_atom": 4.3, "centre_eV": -2.09, "lower_mark_eV": -4.2, "upper_mark_eV": -0.6}, "W 5d": {"electrons_per_atom": 4.9, "centre_eV": -2.62, "lower_mark_eV": -4.7, "upper_mark_eV": -0.9}}, "states_at_the_fermi_level_per_eV_per_atom": 0.43, "mean_states_per_eV_per_atom_in_ranges_from_the_fermi_level": {"−1.5 to 0 eV": 1.04, "−0.3 to 0 eV": 0.47, "0 to 0.3 eV": 0.4, "0 to 1.5 eV": 0.48}, "shares_at_the_fermi_level_percent": {"W 5d": 49, "Nb 4d": 30, "the rest": 21}, "states_at_the_fermi_level_per_eV_per_atom_of_its_element": {"Nb 4d": 0.39, "W 5d": 0.32}}, "structure": {"cell": {"a": 3.201, "b": 4.531, "c": 13.639}, "sites": [["Nb", "4a", 0, 0, 0], ["W", "8i", 0, 0, 0.3304]], "relaxed_in": "r²SCAN", "starting_structure": "a calculated one, made by putting other elements into a structure from the Materials Project or the Crystallography Open Database and relaxing it with the learned potential PET-OMat"}, "ground_state": {"method": "r²SCAN", "program": "our DFT code", "energy_above_hull_meV_per_atom": 12, "magnetic_order": "none"}, "notes_on_the_results": {"notes": ["Within 1.5 eV of the Fermi level the density of states, per eV and atom and averaged over about 0.1 eV, is highest (1.55) at −1.25 eV. Within 1.5 eV of the Fermi level it is lowest (0.38) at +0.50 eV.", "The remaining notes are on the crystal's structure and ground state.", "Another structure of this formula, one from Alexandria in space group I4/mmm, lies 12 meV per atom below the crystal."]}, "run_times": {"this_property": ["Our DFT code, r²SCAN single point with density of states (3 atoms, 14×14×14 k-mesh, 25×25×25 k-mesh for the density of states): 15 s on 16 vCPUs (AMD EPYC)."]}}